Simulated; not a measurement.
{"material": "AlN with In on 33.3% of the cation sites, as a (0001) film at -3% biaxial strain", "series": ["AlN with 16 X on cation sites, in a cell of 48 formula units, as a film at -3% strain: the element X changes", "AlN with n In on cation sites, in a cell of 48 formula units, as a film at -3% strain: the number n changes", "AlN with 16 In on cation sites, in a cell of 48 formula units, as a film: the strain changes"], "method": "Plane-wave PAW DFT in our DFT code, with static nuclei, in a neutral periodic cell of 48 formula units, Al32In16N48. Structures were searched with the learned potential PET-MAD, which also proposed the steps, and relaxed on r²SCAN+rVV10's forces at the k-point (¼, ¼, ¼). Values in r²SCAN, PBEsol and LDA are each relaxed again in that functional, on its own lattice, and HSE06's are single points on the r²SCAN+rVV10 structures. Energies, gaps and charges are taken on four k-points that include Γ, after a search for lower electronic states, which also tries spin in the main method, and in the others if the gap is narrow. A gap is between the last filled and the first empty level there, a defect's included. The smooth cutoff is centred at 570 eV, or 510 eV in HSE06. The film is a bulk cell with no surfaces, whose plane is held at this strain from the same composition's stress-free wurtzite phase (positive is tensile). Its height is free. The cations are in one fixed quasi-random arrangement. Coordinations are Hoppe's effective ones, with their weighted bond lengths. The layered structure is the wurtzite's own cell, relaxed with each column's mean buckling held at zero, so it needn't be a minimum. Two cells' levels are lined up by the mean electrostatic potential at their N atoms. There is no vibrational, surface or interface energy.", "known_errors": ["The checks against measurements give mean differences, for r²SCAN+rVV10 unless another method is named. Our marks were set beforehand. A value's is in brackets, and changes between compositions or stresses have to be within 50% of their size, with 80% going the right way.", "The lattice constant a, against AlScN and GaScN films: 0.8% off on 13 values (mark 1%); the changes are 31% off; 9 of 9 go the right way. This met our marks.", "The ratio c/a, against AlScN, AlBN, GaScN and ZnMgO films: 0.9% off on 20 values (mark 1.5%); the changes are 33% off; 12 of 12 go the right way. This met our marks.", "The HSE06 gap, against AlScN, AlBN, AlYN and ZnMgO films: 12% off on 13 values (mark 10%); the changes are 39% off; 7 of 8 go the right way. This missed our marks.", "The dopant's share past which rock salt is lower than wurtzite, against where it first appears in films: 33% off on 4 values (mark 25%). This missed our marks. It's 49% against 35 to 40% in AlScN, 37% against 58% in ZnMgO, and 19% against 30% in AlCrN.", "Other dopants weren't checked, nor the effects of vacancies or strain.", "VASP's r²SCAN+rVV10 differs by 1% on 7 energies (of 339 meV per formula unit on average).", "In undoped crystals, on 33 energies (of 350 meV per formula unit on average), the differences from the RPA are 3% for r²SCAN+rVV10, 5% for r²SCAN, 9% for PBEsol, 6% for LDA and 4% for HSE06.", "A doped cell's stress-free phases are searched twice, the second time harder. So a lower form may remain.", "Another quasi-random arrangement of the dopants changed 36 energies between phases by 5% on average, and 27 meV per formula unit at most."], "energy_over_the_wurtzite_phase_meV_per_formula_unit": {"layered hexagonal (held flat)": {"r²SCAN+rVV10": 689.5, "r²SCAN": 668.6, "PBEsol": 655.8, "LDA": 685.9, "HSE06": 672.6, "methods_agree_on_the_sign": "yes"}}, "lowest_of_these": {"r²SCAN+rVV10": "wurtzite", "r²SCAN": "wurtzite", "PBEsol": "wurtzite", "LDA": "wurtzite", "HSE06": "wurtzite"}, "changes": {"from": "AlN with In on 33.3% of the cation sites, as a (0001) film at 0% biaxial strain", "the layered hexagonal (held flat) phase's energy over the wurtzite phase's, in meV per formula unit": {"r²SCAN+rVV10": 166.6, "r²SCAN": 148.9, "PBEsol": 161.7, "LDA": 172.7, "HSE06": 155.1, "methods_agree_on_the_sign": "yes"}, "the wurtzite phase's gap, in eV": {"r²SCAN+rVV10": -0.01, "r²SCAN": 0.0, "PBEsol": -0.02, "LDA": -0.03, "HSE06": 0.01, "methods_agree_on_the_sign": "too close to tell"}, "the wurtzite phase's last filled and first empty levels, in eV": {"HSE06": [0.08, 0.09]}}, "phases": {"wurtzite": {"search": "PET-MAD relaxed 17 starts, of which 17 kept this phase, and r²SCAN+rVV10 refined 1.", "r²SCAN+rVV10": {"a_A": 3.144, "c_A": 5.321, "c_over_a": 1.692, "mean_u": 0.3706, "least_and_most_buckling_of_a_column_A": [0.52, 0.81], "volume_per_cation_site_A3": 22.78, "by_element": {"Al": {"coordination": 4.0, "bond_A": 1.881, "bader_charge_e": 2.5}, "In": {"coordination": 4.0, "bond_A": 2.101, "bader_charge_e": 1.55}, "N": {"coordination": 3.7, "bond_A": 1.923, "bader_charge_e": -2.18}}, "mean_stress_in_the_plane_GPa": -13.0}, "r²SCAN": {"a_A": 3.15, "c_A": 5.328}, "PBEsol": {"a_A": 3.149, "c_A": 5.334}, "LDA": {"a_A": 3.123, "c_A": 5.294}, "gap_eV": {"r²SCAN+rVV10": 2.44, "r²SCAN": 2.46, "PBEsol": 1.96, "LDA": 2.12, "HSE06": 3.24}}, "layered hexagonal (held flat)": {"r²SCAN+rVV10": {"a_A": 3.144, "c_A": 5.758, "c_over_a": 1.831, "mean_u": 0.5, "least_and_most_buckling_of_a_column_A": [0.0, 0.0], "volume_per_cation_site_A3": 24.65, "by_element": {"Al": {"coordination": 3.4, "bond_A": 1.816, "bader_charge_e": 2.49}, "In": {"coordination": 3.3, "bond_A": 2.054, "bader_charge_e": 1.55}, "N": {"coordination": 3.1, "bond_A": 1.862, "bader_charge_e": -2.18}}, "mean_stress_in_the_plane_GPa": -19.0}, "r²SCAN": {"a_A": 3.15, "c_A": 5.819}, "PBEsol": {"a_A": 3.149, "c_A": 5.777}, "LDA": {"a_A": 3.123, "c_A": 5.71}, "gap_eV": {"r²SCAN+rVV10": 1.52, "r²SCAN": 1.54, "PBEsol": 1.13, "LDA": 1.24, "HSE06": 2.2}, "last_filled_and_first_empty_levels'_shifts_from_the_wurtzite_phase_eV": {"HSE06": [0.33, -0.7]}}}, "r²SCAN+rVV10_structure_of_the_wurtzite_phase": {"cell_A": [[9.433, 0.0, 0.0], [0.0, 10.893, 0.0], [0.0, 0.0, 10.642]], "fractional_positions": {"Al": "0.9978 0.0098 0.9947; 0.1628 0.2465 0.9983; 0.9968 0.1607 0.2440; 0.9936 0.0080 0.4984; 0.1555 0.2508 0.5000; 0.9945 0.1675 0.7471; 0.1576 0.4127 0.7501; 0.9955 0.6735 0.2612; 0.1589 0.9259 0.2523; 0.9911 0.4987 0.5100; 0.9920 0.6663 0.7430; 0.1568 0.9208 0.7497; 0.3307 0.1674 0.2561; 0.5057 0.4116 0.2494; 0.5091 0.2505 0.4877; 0.3341 0.4945 0.0012; 0.5042 0.7449 0.9938; 0.5062 0.9204 0.2559; 0.5126 0.7530 0.5053; 0.5081 0.9134 0.7433; 0.8316 0.2471 0.9889; 0.6718 0.1627 0.2571; 0.6741 0.9992 0.4981; 0.8335 0.2475 0.5028; 0.6730 0.1621 0.7375; 0.8327 0.4139 0.7440; 0.6639 0.5002 0.9929; 0.8388 0.9222 0.2571; 0.6728 0.5008 0.5050; 0.8320 0.7522 0.5038; 0.6737 0.6689 0.7441; 0.8377 0.9195 0.7398", "In": "0.1637 0.4105 0.2534; 0.9954 0.4919 0.9948; 0.1570 0.7540 0.0055; 0.1601 0.7555 0.5006; 0.3360 0.9929 0.0089; 0.5064 0.2520 0.0122; 0.3377 0.0034 0.4965; 0.3313 0.1658 0.7466; 0.5078 0.4121 0.7509; 0.3391 0.6705 0.2444; 0.3374 0.4946 0.5006; 0.3336 0.6723 0.7578; 0.6694 0.9990 0.0025; 0.8300 0.4104 0.2572; 0.8296 0.7544 0.9997; 0.6662 0.6679 0.2559", "N": "0.9971 0.0010 0.1795; 0.1640 0.2306 0.1786; 0.9941 0.1691 0.4296; 0.1450 0.4127 0.4495; 0.9993 0.0064 0.6792; 0.1469 0.2543 0.6786; 0.9988 0.1724 0.9306; 0.1808 0.4052 0.9314; 0.9965 0.5199 0.1901; 0.1504 0.7625 0.2058; 0.9807 0.6565 0.4382; 0.1470 0.9332 0.4259; 0.9968 0.4999 0.6904; 0.1471 0.7593 0.6980; 0.9953 0.6626 0.9143; 0.1503 0.9297 0.9256; 0.3353 0.0000 0.2124; 0.5034 0.2431 0.2114; 0.3296 0.1901 0.4342; 0.5240 0.4131 0.4281; 0.3331 0.9787 0.6948; 0.5171 0.2383 0.6642; 0.3237 0.1716 0.9431; 0.4990 0.4289 0.9446; 0.3480 0.4870 0.1794; 0.5071 0.7736 0.1677; 0.3528 0.6782 0.4435; 0.5213 0.9099 0.4327; 0.3170 0.4910 0.6952; 0.5178 0.7542 0.6808; 0.3414 0.6586 0.9575; 0.5031 0.8987 0.9190; 0.6708 0.0008 0.2041; 0.8316 0.2329 0.1733; 0.6736 0.1632 0.4363; 0.8317 0.4123 0.4566; 0.6703 0.9982 0.6798; 0.8339 0.2488 0.6827; 0.6762 0.1712 0.9149; 0.8127 0.4061 0.9244; 0.6546 0.4932 0.1704; 0.8462 0.7634 0.1985; 0.6705 0.6648 0.4544; 0.8370 0.9166 0.4394; 0.6833 0.5087 0.6807; 0.8342 0.7546 0.6835; 0.6558 0.6581 0.9242; 0.8502 0.9282 0.9165"}}, "run_times": ["one phase's search with PET-MAD, and its r²SCAN+rVV10 relaxations in our DFT code (96 atoms): 189 s on 4 vCPUs (AMD EPYC).", "one phase's search with PET-MAD, and its r²SCAN+rVV10 relaxations in our DFT code (96 atoms): 113 s on 8 vCPUs (AMD EPYC).", "one phase's r²SCAN+rVV10 relaxations in our DFT code as a clamped film, with starts and steps from PET-MAD (96 atoms): 101 s on 8 vCPUs (AMD EPYC).", "one route's r²SCAN+rVV10 relaxations and elastic bands in our DFT code, with starts and steps from PET-MAD (96 atoms): 3,093 s on 8 vCPUs (Intel Xeon).", "r²SCAN+rVV10 single points in our DFT code, with a search for lower electronic states and Bader charges (96 atoms): 432 s on 8 vCPUs (Intel Xeon).", "the phases, bands and saddle relaxed again in r²SCAN, in our DFT code, with steps from PET-MAD (96 atoms): 553 s on 8 vCPUs (AMD EPYC).", "r²SCAN single points in our DFT code, with a search for lower electronic states (96 atoms): 145 s on 8 vCPUs (Intel Xeon).", "the phases, bands and saddle relaxed again in PBEsol, in our DFT code, with steps from PET-MAD (96 atoms): 708 s on 8 vCPUs (Intel Xeon).", "PBEsol single points in our DFT code, with a search for lower electronic states (96 atoms): 64 s on 8 vCPUs (Intel Xeon).", "the phases, bands and saddle relaxed again in LDA, in our DFT code, with steps from PET-MAD (96 atoms): 523 s on 8 vCPUs (AMD EPYC).", "LDA single points in our DFT code, with a search for lower electronic states (96 atoms): 76 s on 8 vCPUs (Intel Xeon).", "HSE06 single points in our DFT code, with a search for lower electronic states (96 atoms): 2,968 s on 16 vCPUs (Intel Xeon)."]}